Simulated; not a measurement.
{"step": "SiCl2CH3* → CH3* + SiCl2*", "face": "CoSi₂(110)", "about": "Part of a network of reactions for the thermal atomic layer deposition of CoSi2 on itself. The slab was cut from the crystal at rev-vdW-DF2's lattice (a = 5.349 Å), and is 7.6 Å thick, with its lowest 60% of atoms held and Co and Si outermost. In rev-vdW-DF2 its surface energy is 16% above that of the lowest face that was tried, (111), at chemical potentials midway between those of the film's equilibria with its two neighbouring solids. In rev-vdW-DF2's tests of this slab with Cl, CO and an adatom, a finer k-mesh than the energies' moved an energy of adsorption by up to 0.03 eV (1.8%), a wider cell (where the site was the same) by 0.02 eV (1.3%), and more held layers by 0.03 eV (1.8%), where the percentages are of those energies' mean size.", "method": "Plane-wave PAW DFT in our DFT code. rev-vdW-DF2 made the structures and vibrations, from starts that learned potentials proposed, and r²SCAN+rVV10, optB88-vdW and RPBE are single points on those structures. optB88-vdW is close kin to rev-vdW-DF2, so their agreement shows little, and RPBE has no dispersion, so it binds large fragments too weakly. A star marks what is adsorbed. Each fragment is alone in its cell on a clean face, where a film that grows is crowded and rough. Energies are electronic, with no zero-point energy unless they say so. The slab is Co30Si60, with its lowest 54 atoms held, in a cell of 1.21 nm² by 25 Å, with a dipole correction. Its k-mesh is 2×2 shifted for structures and 3×3 shifted for energies, which are extrapolated from a Gaussian smearing of 0.2 eV. Each energy had a search for lower electronic states. rev-vdW-DF2's also tested for a magnet, and the other methods have spin only where it found one. Wavenumbers are with the slab held still, so by the reduced mass the stretch of a bond to one of its atoms is too low, by up to about half where that atom is much the lighter. Reactants and products are each at their lowest found, and apart, from runs that aren't among those timed here. Atoms count as bonded within 1.22 times the sum of their covalent radii plus 0.1 Å, and hollows of different stacking aren't told apart.", "search": "The learned potential PET-MAD began 18 scans and 40 guesses with the bonds half made, and refined the lowest, which it also tried at 24 other places. Another learned potential climbed from 32 copies of the lowest tops. DFT tried 4 of the lowest paths, and a lower one may exist. Moves between sites and conformers are taken to be faster than the step. One calculator jumped between all these structures, which is the likely cause of any warning on its trajectory's energy.", "known_errors": ["Against 15 barriers of small molecules on Ru, Rh, Ir and NiAl, derived from measurements (three are those of functionals that match molecular beams, one of them RPBE), the mean absolute error was 0.41 eV (46% of the mean size) in rev-vdW-DF2, 0.50 (55%) in r²SCAN+rVV10, 0.35 (39%) in optB88-vdW and 0.16 (18%) in RPBE. On average rev-vdW-DF2 put the 7 from the gas 0.56 eV (77%) too low, the 5 splittings on the surface 0.29 eV (31%) too low and the 3 recombinations 0.28 eV (22%) too high. In rev-vdW-DF2, 29 differences between them of over 0.2 eV (0.87 on average) were 58% off, and 86% had the right sign. So rev-vdW-DF2 missed our pass mark (0.2 eV and 25%, with differences under 50% off and 85% right in sign). RPBE met it. Trends between faces are barely tested. No measured case had a halogen, a precursor or a large ligand, or was on Mo or a silicide.", "A random 162 steps were searched again on PET-MAD alone, about three times as hard and from another seed. In rev-vdW-DF2 its top was over 0.1 eV lower (about 14% of a typical barrier) in 24, and that much higher in 11. Only 10 of the lower ones were converged saddles that lead to the products, and those were at most 0.5 eV lower.", "As a test of the program alone, VASP made r²SCAN+rVV10 single points on the same structures for 1099 steps of smaller fragments without spin. Its barriers differed from our DFT code's by a mean 0.004 eV (0.6% of their mean size), and by at most 0.03."], "outcome": "The top is a saddle that was converged on DFT's forces, with a negative curvature along its mode. DFT relaxations from its two sides gave the structures before and after it. Those could stop at 0.05 eV/Å, so either may be a shelf and no true minimum.", "top_above_the_reactants_eV": {"rev-vdW-DF2": 0.99, "r²SCAN+rVV10": 0.95, "optB88-vdW": 1.04, "RPBE": 1.06, "range": "0.11 eV, 11% of their mean size (0.09 eV without RPBE)"}, "reaction_energy_eV": {"rev-vdW-DF2": 0.32, "r²SCAN+rVV10": 0.31, "optB88-vdW": 0.3, "RPBE": 0.29, "range": "0.03 eV, 10% of their mean size (0.02 eV without RPBE)", "signs": "agree"}, "rates": {"about": "By transition-state theory, at kT/h over the highest in free energy of the top and the two sides, with no tunnelling, diffusion or count of equivalent paths. Where two fragments meet, a constant is per site, and is to be multiplied by both coverages. The adsorbate's atoms vibrate harmonically on a rigid slab, with imaginary modes and those under 50 cm⁻¹ raised to that, which understates the entropy of what is loosely bound.", "°C": [200, 300, 400], "forward": {"rev-vdW-DF2_zero_point_change_to_the_top_eV": -0.03, "rev-vdW-DF2_prefactor_over_the_top_at_300_°C_per_s": "1.0e+12", "log10_rate_constant_per_s": {"rev-vdW-DF2": [1.8, 3.6, 4.8], "r²SCAN+rVV10": [2.2, 4.0, 5.2], "optB88-vdW": [1.3, 3.2, 4.5], "RPBE": [1.1, 3.0, 4.3], "range": [1.1, 1.0, 0.9], "range_without_RPBE": [0.9, 0.8, 0.7]}}, "backward": {"rev-vdW-DF2_zero_point_change_to_the_top_eV": -0.02, "rev-vdW-DF2_prefactor_over_the_top_at_300_°C_per_s": "1.2e+12", "log10_rate_constant_per_s": {"rev-vdW-DF2": [5.2, 6.4, 7.3], "r²SCAN+rVV10": [5.5, 6.6, 7.5], "optB88-vdW": [4.5, 5.8, 6.7], "RPBE": [4.2, 5.5, 6.5], "range": [1.3, 1.1, 1.0], "range_without_RPBE": [1.0, 0.8, 0.8]}}}, "in_rev-vdW-DF2": {"apart": {"SiCl2CH3*": "Si to 1 Co", "CH3*": "C to 1 Si", "SiCl2*": "Si to 1 Co and 1 Si"}, "along_the_path": {"before": {"eV_against_the_top_on_the_structures_mesh": -0.91, "parting_C1–Si5_Å": 1.88, "bonded": "Si to 1 Co; Cl to 1 Si"}, "top": {"eV_against_the_top_on_the_structures_mesh": 0.0, "parting_C1–Si5_Å": 2.25, "bonded": "C to 1 Si; Si to 1 Co and 1 Si"}, "after": {"eV_against_the_top_on_the_structures_mesh": -0.71, "parting_C1–Si5_Å": 3.9, "bonded": "C to 1 Si; Si to 1 Co and 1 Si"}}, "at_the_top": {"bonds_to_the_slab_Å": {"C1–Si(s)": [2.16], "Si5–Co(s)": [2.17], "Si5–Si(s)": [2.55]}, "own_bonds_Å": {"C1–H2": 1.11, "C1–H3": 1.11, "C1–H4": 1.1, "C1–Si5": 2.25, "Si5–Cl6": 2.08, "Si5–Cl7": 2.11}, "bader_charge_e": -0.28, "bader_charges_e": {"C1": -0.73, "H2": 0.07, "H3": 0.06, "H4": 0.05, "Si5": 1.73, "Cl6": -0.72, "Cl7": -0.74}, "work_function_eV": {"clean": 5.09, "with_it": 5.02}, "d_band_centre_of_the_bonded_atoms_when_clean_eV": -1.17, "largest_move_of_a_slab_atom_Å": 0.22, "wavenumbers_cm-1": "210i 34 64 75 114 129 216 222 276 295 350 476 521 620 696 1203 1347 1373 2880 2911 3028", "structure_Å": "C1 0.00 0.00 2.11; H2 0.65 -0.32 2.95; H3 0.55 0.88 1.73; H4 -0.97 0.32 2.51; Si5 -0.17 -2.24 1.98; Cl6 -1.43 -2.34 3.63; Cl7 1.72 -2.69 2.78; Si(s) -0.35 -0.58 0.06; Co(s) -0.84 -2.83 0.01"}}, "run_times": ["a search for a fragment's poses with the learned potential PET-MAD (97 atoms): 578 s on 16 vCPUs (AMD EPYC).", "a search for a step's saddles with the learned potential PET-MAD (97 atoms): 1,158 s on 16 vCPUs (AMD EPYC).", "rev-vdW-DF2 search for a saddle and its ends in our DFT code, with the learned potential PET-MAD choosing the steps, 2 runs (97 atoms): 518 to 1,010 s each on 16 vCPUs (AMD EPYC, Intel Xeon).", "rev-vdW-DF2 relaxation of a slab in our DFT code (90 atoms): 25 s on 16 vCPUs (AMD EPYC).", "rev-vdW-DF2 single point on a slab in our DFT code, with a search for lower electronic states, 3 runs (90 to 97 atoms): 59 to 562 s each on 16 vCPUs (AMD EPYC, Intel Xeon).", "r²SCAN+rVV10 single point on a slab in our DFT code, with a search for lower electronic states, 2 runs (90 to 97 atoms): 132 to 215 s each on 16 vCPUs (AMD EPYC).", "optB88-vdW single point on a slab in our DFT code, with a search for lower electronic states, 2 runs (90 to 97 atoms): 81 to 154 s each on 16 vCPUs (AMD EPYC, Intel Xeon).", "RPBE single point on a slab in our DFT code, with a search for lower electronic states, 2 runs (90 to 97 atoms): 38 to 81 s each on 16 vCPUs (AMD EPYC, Intel Xeon).", "searches for saddles and their ends with a learned potential, and not DFT (97 atoms): 16 s on one shared H100.", "rev-vdW-DF2 force constants of an adsorbate by finite differences in our DFT code, 2 runs (97 atoms): 350 to 609 s each on 16 vCPUs (AMD EPYC, Intel Xeon)."]}